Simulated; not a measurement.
{"formula": "CsPb(CO3)2", "space_group": "C2/c", "property": "electric field gradients and quadrupole couplings", "method": {"name": "r²SCAN", "program": "dft", "known_error": "In our tests on 74 crystals, 83 quadrupole couplings of various elements lay typically 10% from the measured ones, and within 25% four times in five, though small ones can be far off."}, "notes": ["The gradients are for atoms at rest. Vzz is the tensor's principal value of largest size. A coupling is the size of eQVzz/h, for the isotope's tabulated quadrupole moment Q (Stone, IAEA, INDC(NDS)-0833, 2021). A site's number counts its element's sites in the structure's order.", "Spin–orbit coupling is left out, which can move the gradients at and beside Pb. In our tests it moved some heavy elements' by next to nothing, and Bi's in Bi₂Se₃ by over half.", "We haven't compared a gradient at Pb with measurement, so the known error doesn't cover it."], "caution": "Some of these results are doubtful; see the notes after them.", "structure": {"cell": {"a": 9.394, "b": 10.004, "c": 7.766, "beta": 117.53}, "sites": [["Cs", "4e", 0, 0.1079, 0.25], ["Pb", "4e", 0, 0.6445, 0.25], ["C", "8f", 0.2175, 0.3956, 0.2345], ["O", "8f", 0.0863, 0.3573, 0.0938], ["O", "8f", 0.1481, 0.1659, 0.7048], ["O", "8f", 0.2232, 0.5023, 0.333]], "relaxed_in": "r²SCAN", "starting_structure": "a calculated one from the Alexandria database"}, "values": {"sites": {"Cs": {"Vzz_1e21_V_per_m2": 7.78, "asymmetry": 0.26, "isotope": "133Cs", "quadrupole_coupling_size_MHz": 0.645, "highest_NQR_line_MHz": 0.137}, "Pb": {"Vzz_1e21_V_per_m2": -6.62, "asymmetry": 0.32}, "C": {"Vzz_1e21_V_per_m2": 2.78, "asymmetry": 0.2}, "O1": {"Vzz_1e21_V_per_m2": -12.8, "asymmetry": 0.88, "Vzz_axis": "at 88° to its shortest bond (to C)", "isotope": "17O", "quadrupole_coupling_size_MHz": 7.92, "highest_NQR_line_MHz": 2.14}, "O2": {"Vzz_1e21_V_per_m2": 11.8, "asymmetry": 0.48, "Vzz_axis": "towards a neighbouring C", "isotope": "17O", "quadrupole_coupling_size_MHz": 7.29, "highest_NQR_line_MHz": 2.1}, "O3": {"Vzz_1e21_V_per_m2": 10.9, "asymmetry": 0.04, "Vzz_axis": "at 13° to its shortest bond (to C)", "isotope": "17O", "quadrupole_coupling_size_MHz": 6.77, "highest_NQR_line_MHz": 2.03}}}, "ground_state": {"method": "r²SCAN", "program": "dft", "energy_above_hull_meV_per_atom": 53, "magnetic_order": "none"}, "notes_on_the_results": {"notes": ["By Löwdin's projections, O1's p orbital along the axis of Vzz holds 1.82 electrons, and the two across it 1.51 each on average; O2's p orbital along the axis of Vzz holds 1.41 electrons, and the two across it 1.69 each on average; O3's p orbital along the axis of Vzz holds 1.41 electrons, and the two across it 1.68 each on average. These counts move charge from anions to cations, so they compare only between sites with like neighbours, and to about 0.03 electron. In our tests such counts followed large changes of a gradient, but not always those of about 10%.", "At Cs, Pb and C, a coarser mesh of k-points may change the gradient by up to a quarter, or by 0.04 × 10²¹ V/m² where it is small.", "Where the asymmetry is near 1, Vzz's sign and axis say little."]}, "run_times": {"this_property": ["r²SCAN single point with electric field gradients, 2 runs (20 atoms): 14 s (294 k-points) and 40 s (700 k-points) on 16 vCPUs (Intel Xeon).", "r²SCAN single point (20 atoms, 294 k-points): 25 s on 16 vCPUs (Intel Xeon).", "Together these used 21 vCPU-minutes."]}}